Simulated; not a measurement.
{"formula": "V2CoIr9", "space_group": "P4/mmm", "property": "Bader charges", "method": {"name": "r²SCAN, with Bader's analysis of the density", "program": "our DFT code", "known_error": "In our tests on over 100 crystals, our DFT code's and VASP's mean charges of an element differed by 0.01 e in the median, and by about 0.3 e at most, in perchlorates, where our DFT code's match a calculation with all the electrons."}, "notes": ["Sites are numbered by element in the order of the structure's list, and are given only where an element's atoms differ by 0.05 e or more.", "A Bader charge is not an oxidation state: in a salt it's usually smaller, and in an alloy it also counts how the atoms share the space.", "Our own script averages the atoms' charges, and gives any maximum of the density on a bond between two like atoms of a non-metal or metalloid to those atoms.", "Electrons between the atoms, as in an electride, count as an atom's unless the density has a maximum there.", "The values leave out spin–orbit coupling.", "The remaining notes are on the crystal's structure and ground state.", "r²SCAN puts the magnetic metals Cr, Fe and Co too low in energy beside many of their compounds, so one that has been made can seem unstable, most of all where that element is among its competing phases.", "r²SCAN can give a metal moments that are too large, or that the real one lacks, and can choose the wrong order."], "structure": {"cell": {"a": 3.802, "c": 11.411}, "sites": [["V", "2g", 0, 0, 0.3295], ["Co", "1a", 0, 0, 0], ["Ir", "1c", 0.5, 0.5, 0], ["Ir", "2e", 0, 0.5, 0.5], ["Ir", "2h", 0.5, 0.5, 0.3338], ["Ir", "4i", 0, 0.5, 0.1686]], "relaxed_in": "r²SCAN", "starting_structure": "a calculated one from the Alexandria database"}, "values": {"mean_charges_e": {"V": 1.41, "Co": 0.63, "Ir": -0.38}, "charges_of_unlike_sites_e": {"Ir1": -0.26, "Ir2": -0.45, "Ir3": -0.44, "Ir4": -0.36}, "mean_basin_volumes_Å3": {"V": 8.3, "Co": 9.5, "Ir": 15.4}}, "ground_state": {"method": "r²SCAN", "program": "our DFT code", "energy_above_hull_meV_per_atom": 23, "magnetic_order": "antiferromagnetic"}, "run_times": {"this_property": ["Our DFT code, r²SCAN single point with Bader charges (24 atoms, 324 k-points, spin-polarised): 71 s on 16 vCPUs (Intel Xeon)."]}}